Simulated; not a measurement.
{"material": "PdGe on ZnO(0001)", "family": "contacts to zinc oxide and gallium oxide", "design": {"semiconductor": "ZnO", "face": "(0001)", "contact": "PdGe"}, "name": "PdGe on ZnO(0001)", "semiconductor": "ZnO", "semiconductor_face": "(0001)", "contact": "PdGe", "contact_structure": "MnP type", "contact_space_group": "Pnma", "spin": "none, so any magnetic order is left out", "terminating_element": null, "segregated_element": null, "method": "Periodic cells of alternating semiconductor and contact, each with two interfaces and its own orientation of the contact, which takes the strain. The learned potential PET-MAD chose each cell's endings and arrangement. Our DFT code then relaxed all but the semiconductor's middle in r²SCAN (PAW, 480 eV). A barrier joins r²SCAN's Fermi level to the bulk's HSE06 band edges through the electrostatic potential in that middle, with spin–orbit coupling in the valence edge. It is the named face's, and the interface energy is the mean of that face's and the opposite one's. The interface energy is against the bulk semiconductor and the strained contact, whose strain energy is the learned potential's, at the chemical potentials given, which are in the middle of any range that is left free, and against the pure element for any added atoms. That with no reservoir has each cell at the potentials that favour it least, of those that the two crystals allow. A relaxation has settled once its forces are under 0.12 eV/Å and the next step promises under 0.03 eV, or once they are under 0.35 eV/Å and two steps have gained under 0.03 eV.", "check_against_measurements": {"summary": "This method failed its comparison with measurements on such contacts. Against published electron barriers of 28 contacts on ZnO and β-Ga₂O₃, it was 0.57 eV off (root mean square), and 0.28 eV too low on average. The difference between two contacts was 0.75 eV off, which is worse than the 0.25 eV of predicting none, as it makes barriers vary with the metal far more than measured ones do. Compounds and interface energies are unchecked. That comparison came before the search was made to favour stoichiometric faces, and a rerun of most of its cases was still worse than predicting none. The calculated gaps of ZnO and β-Ga₂O₃ are only 2.50 and 4.19 eV, against a measured 3.35 (as quoted in Allen's thesis, University of Canterbury, 2008) and 4.88 (as quoted by Mock et al., Physical Review B 96, 245205, 2017), so hole barriers are probably too low. So these values are this method's, and aren't known to be a real contact's.", "properties": {}}, "notes": ["on this polar face the barrier is rough, as the potential's slope in the semiconductor's middle is followed in a straight line to the face", "every interface is clean and at 0 K; the search lets the outer 3 to 4 Å of each crystal mix, which for a reactive metal can take up most or all of the contact, as that may be only 11 Å thick", "the search is short and can miss the lowest arrangement, and the barriers have no image lowering or band bending", "the k-mesh is shifted to leave out the zone's centre, so states at a band's very edge aren't sampled; a negative barrier means that the Fermi level lies in the band, and its size is rough", "VASP supplied the band edges' small steps from the k-mesh to the true extrema, and the spin–orbit shift", "in choosing the cells, any more or less O than a stoichiometric face has was priced at whichever end of the semiconductor's range of chemical potentials favours it least", "the search could add or remove outer atoms, so the element that meets the contact needn't be the one that usually ends this face"], "caution": "Some of these results are doubtful; see the notes after them.", "electron_barrier_eV": 0.3, "hole_barrier_eV": 2.2, "hse06_band_gap_eV": 2.5, "interface_energy_J_per_m2": 1.17, "interface_energy_with_no_reservoir_J_per_m2": 1.5, "values_are": "means over the cells", "cells_without_a_result": 0, "barrier_standard_error_eV": 0.19, "barrier_standard_error_is": "from the 0.27 eV by which such a contact's cells usually scatter", "chemical_potentials_against_the_elements_eV": {"Zn": -1.64, "O": -1.64, "Pd": -0.42, "Ge": -0.42}, "cells": [{"contact_face": "(010)", "contact_strains_percent": [3.1, -2.9], "area_angstrom2": 36.3, "formula": "Ge18O36Pd21Zn36", "electron_barrier_eV": 0.19, "hole_barrier_eV": 2.31, "interface_energy_J_per_m2": 1.04, "rough_electron_barrier_at_the_opposite_face_eV": -0.15, "k_mesh": [6, 4, 1], "largest_force_eV_per_angstrom": 0.111, "relaxation_settled": true, "thickest_mixed_layer_angstrom": 0.0, "contact_atoms": 39, "contact_atoms_over_3.6_angstrom_from_the_semiconductors": 28, "structure_from_the_learned_potential": {"lattice_angstrom": [[0.0, 5.61, 0.0], [-6.478, 0.0, 0.0], [1.657, 1.15, 41.087]], "species": ["Ge", "Ge", "Pd", "Pd", "Pd", "Pd", "Pd", "Pd", "Ge", "Ge", "O", "O", "O", "O", "Zn", "Zn", "Zn", "Zn", "O", "O", "O", "O", "Zn", "Zn", "Zn", "Zn", "O", "O", "O", "O", "Zn", "Zn", "Zn", "Zn", "O", "O", "O", "O", "Zn", "Zn", "Zn", "Zn", "O", "O", "O", "O", "Zn", "Zn", "Zn", "Zn", "O", "O", "O", "O", "Zn", "Zn", "Zn", "Zn", "O", "O", "O", "O", "Zn", "Zn", "Zn", "Zn", "O", "O", "O", "O", "Zn", "Zn", "Zn", "Zn", "O", "O", "O", "O", "Zn", "Zn", "Zn", "Zn", "Pd", "Ge", "Ge", "Pd", "Pd", "Pd", "Pd", "Ge", "Ge", "Ge", "Ge", "Pd", "Pd", "Pd", "Pd", "Ge", "Ge", "Ge", "Ge", "Pd", "Pd", "Pd", "Pd", "Ge", "Ge", "Ge", "Ge", "Pd", "Pd"], "cartesian_positions_angstrom": [[-2.115, 5.154, -15.318], [-5.97, 2.35, -15.316], [-4.446, 4.283, -15.335], [-3.64, 1.478, -15.336], [-1.105, 1.285, -13.842], [-0.506, 4.09, -13.841], [-4.769, 2.474, -12.924], [-3.322, 5.279, -12.925], [-2.367, 2.982, -12.645], [-5.723, 0.177, -12.644], [-6.327, 0.031, -10.817], [-1.766, 2.836, -10.818], [-4.92, 2.8, -10.685], [-3.171, 5.606, -10.685], [-0.083, 1.932, -10.17], [-1.532, 4.736, -10.169], [-4.733, 4.619, -10.065], [-3.358, 1.814, -10.064], [-0.038, 1.872, -8.203], [-1.578, 4.676, -8.201], [-3.252, 1.869, -8.115], [-4.841, 4.674, -8.116], [-3.2, 5.596, -7.504], [-4.895, 2.791, -7.504], [-1.633, 2.819, -7.51], [-6.461, 0.015, -7.51], [-3.229, -0.002, -5.54], [-4.868, 2.803, -5.541], [0.003, 0.006, -5.548], [-1.622, 2.811, -5.547], [-4.854, 4.675, -4.903], [-0.008, 1.871, -4.895], [-1.612, 4.676, -4.895], [-3.243, 1.87, -4.903], [-4.858, 4.675, -2.929], [0.0, 1.87, -2.929], [-1.619, 4.675, -2.929], [-3.239, 1.87, -2.929], [-3.239, 0.0, -2.296], [-4.858, 2.805, -2.296], [0.0, 0.0, -2.296], [-1.619, 2.805, -2.296], [-3.239, 0.0, -0.316], [-4.858, 2.805, -0.316], [0.0, 0.0, -0.316], [-1.619, 2.805, -0.316], [-4.858, 4.675, 0.316], [0.0, 1.87, 0.316], [-1.619, 4.675, 0.316], [-3.239, 1.87, 0.316], [-4.858, 4.675, 2.296], [0.0, 1.87, 2.296], [-1.619, 4.675, 2.296], [-3.239, 1.87, 2.296], [-3.239, 0.0, 2.929], [-4.858, 2.805, 2.929], [0.0, 0.0, 2.929], [-1.619, 2.805, 2.929], [-3.237, -0.002, 4.916], [-4.858, 2.806, 4.914], [-0.002, -0.002, 4.909], [-1.613, 2.807, 4.915], [-4.862, 4.677, 5.526], [0.003, 1.862, 5.526], [-1.616, 4.676, 5.536], [-3.236, 1.871, 5.521], [-4.871, 4.682, 7.515], [-3.23, 1.878, 7.509], [-1.614, 4.678, 7.529], [-6.465, 1.845, 7.514], [-1.597, 2.798, 8.1], [-4.859, 2.809, 8.101], [-0.001, 5.603, 8.174], [-3.248, 0.003, 8.104], [-1.552, 2.783, 10.09], [-4.866, 2.812, 10.083], [-3.262, 0.029, 10.089], [-0.025, 5.594, 10.192], [-6.432, 1.86, 10.783], [-3.21, 1.909, 10.695], [-1.686, 4.654, 10.76], [-4.862, 4.666, 10.836], [-3.322, 3.651, 12.764], [-3.505, 1.247, 13.19], [-1.067, 4.206, 13.3], [-5.35, 5.268, 13.486], [-5.885, 2.401, 13.505], [-2.74, 5.385, 15.123], [-1.994, 2.573, 15.149], [-0.337, 0.753, 15.115], [-4.439, 3.542, 15.167], [-3.496, 1.471, 16.9], [-1.258, 4.288, 16.912], [-5.249, 5.306, 16.879], [-5.998, 2.493, 16.915], [-2.762, 5.333, 18.707], [-2.009, 2.527, 18.702], [-4.498, 3.548, 18.688], [-0.272, 0.733, 18.681], [-3.524, 1.486, 20.476], [-1.25, 4.287, 20.479], [-5.248, 5.299, 20.47], [-6.003, 2.494, 20.468], [-2.764, 5.327, 22.245], [-2.01, 2.521, 22.245], [-4.517, 3.544, 22.272], [-0.257, 0.739, 22.273], [-3.503, 1.472, 24.046], [-1.271, 4.277, 24.046], [-5.258, 5.282, 24.068], [-5.994, 2.477, 24.068]]}, "structure_relaxed_in_r2scan": {"lattice_angstrom": [[0.0, 5.61, 0.0], [-6.478, 0.0, 0.0], [1.674, 1.041, 41.072]], "species": ["Ge", "Ge", "Pd", "Pd", "Pd", "Pd", "Pd", "Pd", "Ge", "Ge", "O", "O", "O", "O", "Zn", "Zn", "Zn", "Zn", "O", "O", "O", "O", "Zn", "Zn", "Zn", "Zn", "O", "O", "O", "O", "Zn", "Zn", "Zn", "Zn", "O", "O", "O", "O", "Zn", "Zn", "Zn", "Zn", "O", "O", "O", "O", "Zn", "Zn", "Zn", "Zn", "O", "O", "O", "O", "Zn", "Zn", "Zn", "Zn", "O", "O", "O", "O", "Zn", "Zn", "Zn", "Zn", "O", "O", "O", "O", "Zn", "Zn", "Zn", "Zn", "O", "O", "O", "O", "Zn", "Zn", "Zn", "Zn", "Pd", "Ge", "Ge", "Pd", "Pd", "Pd", "Pd", "Ge", "Ge", "Ge", "Ge", "Pd", "Pd", "Pd", "Pd", "Ge", "Ge", "Ge", "Ge", "Pd", "Pd", "Pd", "Pd", "Ge", "Ge", "Ge", "Ge", "Pd", "Pd"], "cartesian_positions_angstrom": [[-2.13, 5.244, -15.344], [-5.972, 2.433, -15.352], [-4.47, 4.379, -15.31], [-3.633, 1.569, -15.345], [-1.038, 1.284, -13.834], [-0.578, 4.089, -13.839], [-4.825, 2.454, -12.937], [-3.258, 5.28, -12.923], [-2.403, 2.916, -12.648], [-5.69, 0.1, -12.65], [-6.305, 0.012, -10.829], [-1.787, 2.818, -10.829], [-4.929, 2.785, -10.64], [-3.16, 5.591, -10.637], [-0.101, 1.909, -10.184], [-1.512, 4.714, -10.18], [-4.724, 4.604, -10.042], [-3.368, 1.801, -10.04], [-0.05, 1.855, -8.202], [-1.567, 4.66, -8.199], [-3.255, 1.86, -8.086], [-4.839, 4.665, -8.088], [-3.188, 5.581, -7.507], [-4.907, 2.777, -7.508], [-1.633, 2.81, -7.504], [-6.46, 0.006, -7.505], [-3.225, -0.011, -5.535], [-4.871, 2.794, -5.536], [0.004, -0.001, -5.538], [-1.622, 2.804, -5.537], [-4.851, 4.668, -4.907], [-0.009, 1.865, -4.894], [-1.609, 4.67, -4.894], [-3.245, 1.864, -4.907], [-4.858, 4.675, -2.929], [0.0, 1.87, -2.929], [-1.619, 4.675, -2.929], [-3.239, 1.87, -2.929], [-3.239, 0.0, -2.296], [-4.858, 2.805, -2.296], [0.0, 0.0, -2.296], [-1.619, 2.805, -2.296], [-3.239, 0.0, -0.316], [-4.858, 2.805, -0.316], [0.0, 0.0, -0.316], [-1.619, 2.805, -0.316], [-4.858, 4.675, 0.316], [0.0, 1.87, 0.316], [-1.619, 4.675, 0.316], [-3.239, 1.87, 0.316], [-4.858, 4.675, 2.296], [0.0, 1.87, 2.296], [-1.619, 4.675, 2.296], [-3.239, 1.87, 2.296], [-3.239, 0.0, 2.929], [-4.858, 2.805, 2.929], [0.0, 0.0, 2.929], [-1.619, 2.805, 2.929], [-3.236, -0.009, 4.911], [-4.856, 2.798, 4.909], [-0.002, -0.011, 4.904], [-1.612, 2.8, 4.909], [-4.861, 4.671, 5.531], [0.004, 1.855, 5.528], [-1.616, 4.668, 5.542], [-3.232, 1.865, 5.524], [-4.869, 4.669, 7.512], [-3.224, 1.868, 7.504], [-1.615, 4.66, 7.527], [-6.464, 1.831, 7.507], [-1.592, 2.782, 8.125], [-4.855, 2.793, 8.109], [-0.002, 5.588, 8.184], [-3.246, -0.007, 8.119], [-1.539, 2.751, 10.107], [-4.86, 2.784, 10.081], [-3.263, 0.021, 10.092], [-0.029, 5.561, 10.185], [-6.413, 1.823, 10.793], [-3.204, 1.896, 10.737], [-1.697, 4.633, 10.782], [-4.862, 4.638, 10.844], [-3.322, 3.669, 12.76], [-3.537, 1.273, 13.252], [-1.096, 4.262, 13.338], [-5.388, 5.307, 13.444], [-5.876, 2.465, 13.478], [-2.693, 5.398, 15.151], [-2.058, 2.576, 15.142], [-0.328, 0.825, 15.122], [-4.453, 3.622, 15.208], [-3.511, 1.483, 16.951], [-1.265, 4.284, 16.962], [-5.273, 5.325, 16.9], [-6.001, 2.505, 16.9], [-2.742, 5.36, 18.753], [-2.013, 2.557, 18.748], [-4.495, 3.565, 18.678], [-0.278, 0.78, 18.68], [-3.522, 1.486, 20.511], [-1.232, 4.286, 20.504], [-5.262, 5.292, 20.451], [-5.974, 2.489, 20.492], [-2.756, 5.339, 22.232], [-2.002, 2.538, 22.261], [-4.509, 3.566, 22.27], [-0.248, 0.745, 22.265], [-3.517, 1.466, 24.019], [-1.249, 4.298, 24.025], [-5.255, 5.276, 24.079], [-5.987, 2.475, 24.066]]}}, {"contact_face": "(100)", "contact_strains_percent": [5.1, 3.1], "area_angstrom2": 72.7, "formula": "Ge24O72Pd32Zn72", "electron_barrier_eV": 0.4, "hole_barrier_eV": 2.1, "interface_energy_J_per_m2": 1.3, "rough_electron_barrier_at_the_opposite_face_eV": 0.61, "k_mesh": [4, 2, 1], "largest_force_eV_per_angstrom": 0.094, "relaxation_settled": true, "thickest_mixed_layer_angstrom": 0.0, "contact_atoms": 56, "contact_atoms_over_3.6_angstrom_from_the_semiconductors": 35, "structure_from_the_learned_potential": {"lattice_angstrom": [[6.478, 0.0, 0.0], [0.0, 11.219, 0.0], [2.46, -1.158, 36.617]], "species": ["Pd", "Pd", "Pd", "Pd", "Pd", "Pd", "Ge", "Ge", "Ge", "Ge", "Ge", "Ge", "Pd", "Pd", "Pd", "Pd", "Pd", "Pd", "O", "O", "O", "O", "O", "O", "O", "O", "Zn", "Zn", "Zn", "Zn", "Zn", "Zn", "Zn", "Zn", "O", "O", "O", "O", "O", "O", "O", "O", "Zn", "Zn", "Zn", "Zn", "Zn", "Zn", "Zn", "Zn", "O", "O", "O", "O", "O", "O", "O", "O", "Zn", "Zn", "Zn", "Zn", "Zn", "Zn", "Zn", "Zn", "O", "O", "O", "O", "O", "O", "O", "O", "Zn", "Zn", "Zn", "Zn", "Zn", "Zn", "Zn", "Zn", "O", "O", "O", "O", "O", "O", "O", "O", "Zn", "Zn", "Zn", "Zn", "Zn", "Zn", "Zn", "Zn", "O", "O", "O", "O", "O", "O", "O", "O", "Zn", "Zn", "Zn", "Zn", "Zn", "Zn", "Zn", "Zn", "O", "O", "O", "O", "O", "O", "O", "O", "Zn", "Zn", "Zn", "Zn", "Zn", "Zn", "Zn", "Zn", "O", "O", "O", "O", "O", "O", "O", "O", "Zn", "Zn", "Zn", "Zn", "Zn", "Zn", "Zn", "Zn", "O", "O", "O", "O", "O", "O", "O", "O", "Zn", "Zn", "Zn", "Zn", "Zn", "Zn", "Zn", "Zn", "Pd", "Pd", "Pd", "Pd", "Pd", "Pd", "Pd", "Pd", "Ge", "Ge", "Ge", "Ge", "Ge", "Ge", "Pd", "Pd", "Pd", "Pd", "Pd", "Pd", "Ge", "Ge", "Ge", "Ge", "Ge", "Ge", "Pd", "Pd", "Pd", "Pd", "Pd", "Pd", "Ge", "Ge", "Ge", "Ge", "Ge", "Ge"], "cartesian_positions_angstrom": [[3.166, 10.198, -15.443], [3.174, 6.68, -15.43], [3.148, 2.828, -15.391], [5.781, 8.424, -15.399], [5.869, 0.894, -15.379], [5.864, 4.771, -15.382], [1.82, 4.708, -14.317], [1.828, 0.943, -14.298], [1.89, 8.423, -13.953], [5.038, 10.258, -13.727], [5.045, 6.612, -13.693], [4.976, 2.809, -12.731], [2.387, 2.83, -12.781], [2.774, 10.468, -12.764], [2.768, 6.372, -12.757], [6.458, 0.712, -12.708], [6.454, 4.902, -12.708], [6.324, 8.457, -12.626], [4.956, 8.41, -10.765], [3.2, 5.68, -10.737], [1.714, 2.816, -10.707], [3.206, 11.136, -10.735], [6.454, 0.088, -10.645], [1.549, 8.403, -10.743], [6.459, 5.514, -10.639], [4.871, 2.809, -10.807], [3.257, 7.597, -10.204], [4.867, 10.256, -10.153], [4.766, 4.729, -10.109], [3.257, 1.757, -10.123], [1.658, 4.679, -10.086], [1.547, 10.242, -10.114], [0.085, 1.942, -10.062], [0.016, 7.393, -10.055], [3.246, 7.509, -8.192], [4.86, 10.288, -8.153], [3.262, 1.851, -8.161], [4.829, 4.667, -8.145], [1.632, 4.67, -8.11], [1.603, 10.288, -8.131], [0.011, 1.905, -8.115], [0.0, 7.45, -8.091], [4.85, 2.81, -7.494], [1.625, 8.411, -7.519], [6.465, 0.01, -7.516], [3.232, 5.659, -7.517], [4.86, 8.419, -7.519], [3.236, 11.194, -7.515], [6.467, 5.574, -7.498], [1.66, 2.804, -7.493], [-0.003, 0.007, -5.537], [3.238, 11.217, -5.538], [1.63, 2.804, -5.525], [6.474, 5.6, -5.524], [4.857, 2.806, -5.526], [3.239, 5.62, -5.54], [1.62, 8.416, -5.537], [4.859, 8.417, -5.538], [4.859, 10.284, -4.907], [1.614, 10.284, -4.91], [6.481, 1.872, -4.905], [4.849, 4.677, -4.902], [3.243, 1.859, -4.9], [1.624, 4.678, -4.905], [6.477, 7.477, -4.912], [3.24, 7.487, -4.904], [4.858, 10.284, -2.929], [1.619, 10.284, -2.929], [6.478, 1.87, -2.929], [4.858, 4.675, -2.929], [3.239, 1.87, -2.929], [1.619, 4.675, -2.929], [6.478, 7.48, -2.929], [3.239, 7.48, -2.929], [0.0, 0.0, -2.296], [3.239, 11.219, -2.296], [1.619, 2.805, -2.296], [6.478, 5.61, -2.296], [4.858, 2.805, -2.296], [3.239, 5.61, -2.296], [1.619, 8.415, -2.296], [4.858, 8.415, -2.296], [0.0, 0.0, -0.316], [3.239, 11.219, -0.316], [1.619, 2.805, -0.316], [6.478, 5.61, -0.316], [4.858, 2.805, -0.316], [3.239, 5.61, -0.316], [1.619, 8.415, -0.316], [4.858, 8.415, -0.316], [4.858, 10.284, 0.316], [1.619, 10.284, 0.316], [6.478, 1.87, 0.316], [4.858, 4.675, 0.316], [3.239, 1.87, 0.316], [1.619, 4.675, 0.316], [6.478, 7.48, 0.316], [3.239, 7.48, 0.316], [4.858, 10.284, 2.296], [1.619, 10.284, 2.296], [6.478, 1.87, 2.296], [4.858, 4.675, 2.296], [3.239, 1.87, 2.296], [1.619, 4.675, 2.296], [6.478, 7.48, 2.296], [3.239, 7.48, 2.296], [0.0, 0.0, 2.929], [3.239, 11.219, 2.929], [1.619, 2.805, 2.929], [6.478, 5.61, 2.929], [4.858, 2.805, 2.929], [3.239, 5.61, 2.929], [1.619, 8.415, 2.929], [4.858, 8.415, 2.929], [-0.001, -0.003, 4.911], [3.233, 11.215, 4.912], [1.614, 2.806, 4.908], [6.476, 5.614, 4.909], [4.861, 2.802, 4.912], [3.238, 5.608, 4.918], [1.618, 8.416, 4.908], [4.865, 8.419, 4.916], [4.856, 10.291, 5.531], [1.613, 10.28, 5.536], [6.48, 1.862, 5.53], [4.864, 4.671, 5.523], [3.234, 1.868, 5.512], [1.611, 4.672, 5.524], [6.484, 7.478, 5.532], [3.238, 7.487, 5.514], [3.227, 1.872, 7.495], [1.606, 10.273, 7.523], [3.242, 7.498, 7.502], [0.01, 1.853, 7.518], [1.6, 4.672, 7.513], [0.019, 7.472, 7.524], [4.873, 4.664, 7.515], [4.848, 10.303, 7.523], [3.236, 5.613, 8.051], [4.873, 8.422, 8.083], [4.856, 2.779, 8.097], [3.213, 0.011, 8.118], [6.473, 5.613, 8.155], [1.62, 2.803, 8.129], [-0.0, 11.211, 8.157], [1.628, 8.414, 8.166], [3.24, 5.618, 10.02], [4.914, 8.438, 10.072], [4.858, 2.741, 10.079], [3.171, 0.031, 10.104], [1.613, 2.823, 10.121], [6.459, 11.195, 10.152], [1.65, 8.402, 10.162], [6.46, 5.618, 10.178], [4.79, 4.598, 10.686], [4.792, 10.316, 10.728], [1.637, 4.72, 10.73], [3.328, 7.46, 10.747], [0.024, 7.496, 10.83], [0.023, 1.85, 10.788], [3.194, 1.884, 10.889], [1.6, 10.277, 10.881], [4.852, 8.624, 12.853], [4.922, 2.318, 12.92], [3.314, 11.065, 12.968], [4.921, 5.558, 13.028], [2.613, 3.859, 12.986], [2.46, 7.045, 13.103], [1.026, 9.495, 13.352], [1.083, 1.494, 13.287], [5.728, 11.123, 13.437], [0.205, 3.908, 13.599], [6.558, 7.172, 13.866], [3.182, 9.057, 14.572], [3.206, 1.824, 14.601], [3.202, 5.424, 14.792], [5.639, 9.13, 15.651], [5.647, 1.577, 15.649], [5.701, 5.397, 15.742], [1.873, 11.077, 15.689], [1.636, 3.532, 15.719], [1.683, 7.305, 15.813], [4.264, 11.008, 16.708], [4.3, 3.486, 16.738], [4.288, 7.29, 16.767], [1.012, 9.235, 17.367], [1.007, 1.64, 17.381], [1.036, 5.371, 17.441], [5.033, 9.239, 18.444], [5.015, 1.639, 18.465], [5.032, 5.358, 18.473], [2.48, 11.023, 18.481], [2.48, 3.508, 18.47], [2.451, 7.312, 18.482], [6.464, 11.041, 19.588], [6.45, 3.511, 19.587], [6.444, 7.289, 19.462], [3.211, 9.117, 20.181], [3.162, 1.671, 20.201], [3.204, 5.439, 20.166]]}, "structure_relaxed_in_r2scan": {"lattice_angstrom": [[6.478, 0.0, 0.0], [0.0, 11.219, 0.0], [2.466, -1.148, 36.609]], "species": ["Pd", "Pd", "Pd", "Pd", "Pd", "Pd", "Ge", "Ge", "Ge", "Ge", "Ge", "Ge", "Pd", "Pd", "Pd", "Pd", "Pd", "Pd", "O", "O", "O", "O", "O", "O", "O", "O", "Zn", "Zn", "Zn", "Zn", "Zn", "Zn", "Zn", "Zn", "O", "O", "O", "O", "O", "O", "O", "O", "Zn", "Zn", "Zn", "Zn", "Zn", "Zn", "Zn", "Zn", "O", "O", "O", "O", "O", "O", "O", "O", "Zn", "Zn", "Zn", "Zn", "Zn", "Zn", "Zn", "Zn", "O", "O", "O", "O", "O", "O", "O", "O", "Zn", "Zn", "Zn", "Zn", "Zn", "Zn", "Zn", "Zn", "O", "O", "O", "O", "O", "O", "O", "O", "Zn", "Zn", "Zn", "Zn", "Zn", "Zn", "Zn", "Zn", "O", "O", "O", "O", "O", "O", "O", "O", "Zn", "Zn", "Zn", "Zn", "Zn", "Zn", "Zn", "Zn", "O", "O", "O", "O", "O", "O", "O", "O", "Zn", "Zn", "Zn", "Zn", "Zn", "Zn", "Zn", "Zn", "O", "O", "O", "O", "O", "O", "O", "O", "Zn", "Zn", "Zn", "Zn", "Zn", "Zn", "Zn", "Zn", "O", "O", "O", "O", "O", "O", "O", "O", "Zn", "Zn", "Zn", "Zn", "Zn", "Zn", "Zn", "Zn", "Pd", "Pd", "Pd", "Pd", "Pd", "Pd", "Pd", "Pd", "Ge", "Ge", "Ge", "Ge", "Ge", "Ge", "Pd", "Pd", "Pd", "Pd", "Pd", "Pd", "Ge", "Ge", "Ge", "Ge", "Ge", "Ge", "Pd", "Pd", "Pd", "Pd", "Pd", "Pd", "Ge", "Ge", "Ge", "Ge", "Ge", "Ge"], "cartesian_positions_angstrom": [[3.186, 10.205, -15.421], [3.193, 6.641, -15.415], [3.177, 2.816, -15.372], [5.763, 8.412, -15.397], [5.868, 0.852, -15.409], [5.851, 4.805, -15.4], [1.835, 4.698, -14.338], [1.85, 0.934, -14.32], [1.863, 8.43, -14.038], [5.047, 10.26, -13.726], [5.048, 6.611, -13.678], [4.972, 2.804, -12.728], [2.345, 2.819, -12.77], [2.766, 10.444, -12.753], [2.741, 6.402, -12.756], [6.494, 0.711, -12.722], [6.488, 4.903, -12.715], [6.355, 8.466, -12.61], [4.97, 8.418, -10.765], [3.189, 5.688, -10.734], [1.697, 2.813, -10.691], [3.197, 11.13, -10.724], [6.462, 0.095, -10.633], [1.548, 8.402, -10.737], [6.466, 5.503, -10.621], [4.844, 2.808, -10.793], [3.267, 7.607, -10.212], [4.87, 10.268, -10.156], [4.761, 4.727, -10.122], [3.245, 1.756, -10.126], [1.664, 4.677, -10.071], [1.538, 10.242, -10.106], [0.058, 1.953, -10.066], [0.019, 7.38, -10.056], [3.25, 7.512, -8.192], [4.86, 10.287, -8.15], [3.258, 1.848, -8.153], [4.824, 4.668, -8.146], [1.633, 4.67, -8.092], [1.601, 10.285, -8.117], [0.005, 1.908, -8.108], [0.0, 7.448, -8.084], [4.844, 2.812, -7.496], [1.625, 8.407, -7.523], [6.463, 0.014, -7.521], [3.234, 5.662, -7.52], [4.863, 8.421, -7.523], [3.236, 11.193, -7.518], [6.462, 5.571, -7.504], [1.656, 2.8, -7.496], [-0.004, 0.007, -5.535], [3.238, 11.216, -5.535], [1.629, 2.803, -5.521], [6.473, 5.6, -5.522], [4.855, 2.807, -5.524], [3.239, 5.623, -5.537], [1.621, 8.414, -5.535], [4.859, 8.417, -5.536], [4.86, 10.285, -4.91], [1.613, 10.284, -4.914], [6.48, 1.874, -4.909], [4.848, 4.679, -4.905], [3.243, 1.86, -4.903], [1.625, 4.679, -4.911], [6.478, 7.477, -4.916], [3.241, 7.49, -4.906], [4.858, 10.284, -2.929], [1.619, 10.284, -2.929], [6.478, 1.87, -2.929], [4.858, 4.675, -2.929], [3.239, 1.87, -2.929], [1.619, 4.675, -2.929], [6.478, 7.48, -2.929], [3.239, 7.48, -2.929], [0.0, 0.0, -2.296], [3.239, 11.219, -2.296], [1.619, 2.805, -2.296], [6.478, 5.61, -2.296], [4.858, 2.805, -2.296], [3.239, 5.61, -2.296], [1.619, 8.415, -2.296], [4.858, 8.415, -2.296], [0.0, 0.0, -0.316], [3.239, 11.219, -0.316], [1.619, 2.805, -0.316], [6.478, 5.61, -0.316], [4.858, 2.805, -0.316], [3.239, 5.61, -0.316], [1.619, 8.415, -0.316], [4.858, 8.415, -0.316], [4.858, 10.284, 0.316], [1.619, 10.284, 0.316], [6.478, 1.87, 0.316], [4.858, 4.675, 0.316], [3.239, 1.87, 0.316], [1.619, 4.675, 0.316], [6.478, 7.48, 0.316], [3.239, 7.48, 0.316], [4.858, 10.284, 2.296], [1.619, 10.284, 2.296], [6.478, 1.87, 2.296], [4.858, 4.675, 2.296], [3.239, 1.87, 2.296], [1.619, 4.675, 2.296], [6.478, 7.48, 2.296], [3.239, 7.48, 2.296], [0.0, 0.0, 2.929], [3.239, 11.219, 2.929], [1.619, 2.805, 2.929], [6.478, 5.61, 2.929], [4.858, 2.805, 2.929], [3.239, 5.61, 2.929], [1.619, 8.415, 2.929], [4.858, 8.415, 2.929], [-0.001, -0.004, 4.903], [3.231, 11.214, 4.904], [1.614, 2.806, 4.901], [6.474, 5.611, 4.902], [4.86, 2.8, 4.905], [3.236, 5.605, 4.911], [1.617, 8.414, 4.9], [4.865, 8.417, 4.91], [4.855, 10.293, 5.538], [1.613, 10.279, 5.545], [6.48, 1.862, 5.538], [4.862, 4.669, 5.533], [3.233, 1.868, 5.521], [1.608, 4.672, 5.537], [6.485, 7.476, 5.54], [3.237, 7.485, 5.52], [3.224, 1.866, 7.492], [1.604, 10.264, 7.519], [3.241, 7.491, 7.496], [0.011, 1.848, 7.512], [1.591, 4.67, 7.515], [0.019, 7.465, 7.518], [4.865, 4.657, 7.512], [4.845, 10.304, 7.517], [3.232, 5.609, 8.074], [4.874, 8.419, 8.087], [4.856, 2.77, 8.12], [3.208, 0.007, 8.142], [6.46, 5.608, 8.183], [1.619, 2.797, 8.152], [0.001, 11.208, 8.177], [1.628, 8.406, 8.189], [3.225, 5.612, 10.035], [4.921, 8.435, 10.058], [4.857, 2.72, 10.085], [3.158, 0.021, 10.117], [1.612, 2.822, 10.13], [6.468, 11.185, 10.156], [1.66, 8.384, 10.17], [6.429, 5.608, 10.19], [4.759, 4.564, 10.738], [4.794, 10.314, 10.735], [1.613, 4.717, 10.722], [3.354, 7.46, 10.772], [0.024, 7.494, 10.853], [0.033, 1.84, 10.843], [3.187, 1.875, 10.925], [1.597, 10.252, 10.908], [4.868, 8.647, 12.843], [4.922, 2.281, 12.929], [3.337, 11.062, 12.973], [4.957, 5.567, 13.044], [2.634, 3.874, 12.971], [2.461, 7.045, 13.1], [1.036, 9.48, 13.404], [1.108, 1.509, 13.314], [5.765, 11.134, 13.452], [0.197, 3.889, 13.609], [6.561, 7.175, 13.865], [3.204, 9.06, 14.572], [3.206, 1.826, 14.612], [3.202, 5.429, 14.784], [5.657, 9.114, 15.667], [5.659, 1.631, 15.647], [5.707, 5.432, 15.758], [1.871, 11.074, 15.661], [1.62, 3.552, 15.706], [1.678, 7.312, 15.793], [4.283, 11.016, 16.673], [4.282, 3.505, 16.7], [4.277, 7.306, 16.743], [1.03, 9.241, 17.362], [1.0, 1.654, 17.36], [1.04, 5.389, 17.439], [5.029, 9.246, 18.443], [5.004, 1.656, 18.467], [5.016, 5.354, 18.464], [2.482, 11.065, 18.441], [2.472, 3.503, 18.447], [2.459, 7.319, 18.459], [6.463, 11.048, 19.565], [6.441, 3.514, 19.572], [6.425, 7.284, 19.445], [3.225, 9.101, 20.165], [3.136, 1.686, 20.2], [3.211, 5.465, 20.156]]}}], "notes_on_the_results": {"notes": ["at electron barriers under 0.37 eV the Fermi level is inside r²SCAN's own conduction band, whose electrons may hold the barrier up", "the search could add or remove atoms at the chemical potentials given, as if from a reservoir, and the interface energy includes what that gained; had the two crystals been their only source, with pure elements left over, the same cells would give 1.50 J/m², or less if those elements reacted in turn"]}, "run_times": ["structure search with the learned potential PET-MAD, 2 runs (111 to 200 atoms): 575 to 963 s each on 16 vCPUs (AMD EPYC).", "r²SCAN relaxation in our DFT code, 2 runs (111 to 200 atoms): 180 to 237 s each on 16 vCPUs (Intel Xeon).", "r²SCAN single point in our DFT code (111 atoms): 725 s on 16 vCPUs (AMD EPYC).", "r²SCAN single point in our DFT code (200 atoms): 353 s on 16 vCPUs (AMD EPYC)."]}